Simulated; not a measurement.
{"formula": "InMoO4", "space_group": "P-3m1", "property": "electric field gradients and quadrupole couplings", "method": {"name": "r²SCAN+U (U = 2.7 eV on Mo)", "program": "dft", "known_error": "In our tests on 74 crystals, none a known magnet or with a U, 83 quadrupole couplings lay typically 10% from the measured ones, but small ones can be far off, and in four salts with nearly degenerate d orbitals Fe's Mössbauer splittings were mostly 1.6 to 3 times too large."}, "notes": ["The gradients are for atoms at rest. Vzz is the tensor's principal value of largest size. A coupling is the size of eQVzz/h, for the isotope's tabulated quadrupole moment Q (Stone, IAEA, INDC(NDS)-0833, 2021). A site's number counts its element's sites in the structure's order.", "Spin–orbit coupling is left out, which can move the gradients at and beside In. In our tests it moved some heavy elements' by next to nothing, and Bi's in Bi₂Se₃ by over half.", "The remaining notes are on the crystal's structure and ground state.", "In our tests on oxides, the gap in r²SCAN with a U missed measured ones by 0.5 eV on average, and was about as often too wide as too narrow."], "caution": "The crystal's structure or ground state is in some doubt; see the notes after the results.", "values": {"sites": {"In1": {"Vzz_1e21_V_per_m2": -4.86, "asymmetry": 0.0, "Vzz_axis": "along c", "isotope": "115In", "quadrupole_coupling_size_MHz": 90.7, "highest_NQR_line_MHz": 15.1}, "In2": {"Vzz_1e21_V_per_m2": -2.13, "asymmetry": 0.0, "Vzz_axis": "along c", "isotope": "115In", "quadrupole_coupling_size_MHz": 39.8, "highest_NQR_line_MHz": 6.64}, "Mo": {"Vzz_1e21_V_per_m2": 1.29, "asymmetry": 0.0, "isotope": "95Mo", "quadrupole_coupling_size_MHz": 0.684, "highest_NQR_line_MHz": 0.205}, "O1": {"Vzz_1e21_V_per_m2": 0.63, "asymmetry": 0.0, "isotope": "17O", "quadrupole_coupling_size_MHz": 0.389, "highest_NQR_line_MHz": 0.117}, "O2": {"Vzz_1e21_V_per_m2": 4.92, "asymmetry": 0.04, "isotope": "17O", "quadrupole_coupling_size_MHz": 3.04, "highest_NQR_line_MHz": 0.913}}}, "structure": {"cell": {"a": 5.861, "c": 7.31}, "sites": [["In", "1a", 0, 0, 0], ["In", "1b", 0, 0, 0.5], ["Mo", "2d", "1/3", "2/3", 0.2462], ["O", "2d", "1/3", "2/3", 1.0111], ["O", "6i", 0.1665, 0.8335, 0.3221]], "relaxed_in": "r²SCAN+U (U = 2.7 eV on Mo)", "starting_structure": "a calculated one from the Open Quantum Materials Database"}, "ground_state": {"method": "r²SCAN+U", "program": "dft", "energy_above_hull_meV_per_atom": 157, "magnetic_order": "none"}, "notes_on_the_results": {"notes": ["By Löwdin's projections, In1's p orbital along the axis of Vzz holds 0.23 electrons, and the two across it 0.16 each on average; In2's p orbital along the axis of Vzz holds 0.41 electrons, and the two across it 0.37 each on average. These counts move charge from anions to cations, so they compare only between sites with like neighbours, and to about 0.03 electron. In our tests an imbalance of under 0.2 electron followed the gradient poorly.", "The remaining notes are on the crystal's structure and ground state.", "Another structure of this formula, one from Alexandria in space group Cmmm, lies 149 meV per atom below the crystal."]}, "run_times": {"this_property": ["r²SCAN+U single point with electric field gradients (12 atoms, 240 k-points): 9 s on 4 vCPUs (AMD EPYC).", "r²SCAN+U single point (12 atoms, 240 k-points): 15 s on 4 vCPUs (AMD EPYC).", "Together these used 96 vCPU-seconds."]}}